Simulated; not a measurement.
{"step": "SiH2N(C(CH3)(NCH3))(CH3)* → Me-amd* + SiH2*", "abbreviations": {"Me-amd": "N,N'-dimethylacetamidinate, C4H9N2"}, "face": "NiSi(111)", "about": "Part of a network of reactions for the thermal atomic layer deposition of NiSi on itself. The slab was cut from the crystal at rev-vdW-DF2's lattice (a = 5.156, b = 3.364, c = 5.600 Å), and is 8.2 Å thick, with its lowest 57% of atoms held and Ni and Si outermost. In rev-vdW-DF2 it had the lowest surface energy, by only 1 to 3%, of 39 endings of 9 low-index faces that aren't polar, each in its smallest cell, at chemical potentials midway between those of the film's equilibria with its two neighbouring solids. In rev-vdW-DF2's tests of this slab with Cl, CO and an adatom, a finer k-mesh than the energies' moved an energy of adsorption by up to 0.01 eV (0.8%), a wider cell (where the site was the same) by 0.009 eV (0.7%), and more held layers by 0.03 eV (2.3%), where the percentages are of those energies' mean size.", "method": "Plane-wave PAW DFT in our DFT code. rev-vdW-DF2 made the structures and vibrations, from starts that learned potentials proposed, and r²SCAN+rVV10, optB88-vdW and RPBE are single points on those structures. optB88-vdW is close kin to rev-vdW-DF2, so their agreement shows little, and RPBE has no dispersion, so it binds large fragments too weakly. A star marks what is adsorbed. Each fragment is alone in its cell on a clean face, where a film that grows is crowded and rough. Energies are electronic, with no zero-point energy unless they say so. The slab is Ni42Si48, with its lowest 51 atoms held, in a cell of 1.16 nm² by 25 Å, with a dipole correction. Its k-mesh is 2×2 shifted for structures and 3×3 shifted for energies, which are extrapolated from a Gaussian smearing of 0.2 eV. Each energy had a search for lower electronic states. rev-vdW-DF2's also tested for a magnet, and the other methods have spin only where it found one. Wavenumbers are with the slab held still, so by the reduced mass the stretch of a bond to one of its atoms is too low, by up to about half where that atom is much the lighter. Reactants and products are each at their lowest found, and apart, from runs that aren't among those timed here. Atoms count as bonded within 1.22 times the sum of their covalent radii plus 0.1 Å, and hollows of different stacking aren't told apart.", "search": "The learned potential PET-MAD began 18 scans and 40 guesses with the bonds half made, and refined the lowest, which it also tried at 24 other places. Another learned potential climbed from 32 copies of the lowest tops. DFT tried 3 of the lowest paths, and a lower one may exist. Moves between sites and conformers are taken to be faster than the step. One calculator jumped between all these structures, which is the likely cause of any warning on its trajectory's energy.", "known_errors": ["Against 15 barriers of small molecules on Ru, Rh, Ir and NiAl, derived from measurements (three are those of functionals that match molecular beams, one of them RPBE), the mean absolute error was 0.41 eV (46% of the mean size) in rev-vdW-DF2, 0.50 (55%) in r²SCAN+rVV10, 0.35 (39%) in optB88-vdW and 0.16 (18%) in RPBE. On average rev-vdW-DF2 put the 7 from the gas 0.56 eV (77%) too low, the 5 splittings on the surface 0.29 eV (31%) too low and the 3 recombinations 0.28 eV (22%) too high. In rev-vdW-DF2, 29 differences between them of over 0.2 eV (0.87 on average) were 58% off, and 86% had the right sign. So rev-vdW-DF2 missed our pass mark (0.2 eV and 25%, with differences under 50% off and 85% right in sign). RPBE met it. Trends between faces are barely tested. No measured case had a halogen, a precursor or a large ligand, or was on Mo or a silicide.", "A random 162 steps were searched again on PET-MAD alone, about three times as hard and from another seed. In rev-vdW-DF2 its top was over 0.1 eV lower (about 14% of a typical barrier) in 24, and that much higher in 11. Only 10 of the lower ones were converged saddles that lead to the products, and those were at most 0.5 eV lower.", "As a test of the program alone, VASP made r²SCAN+rVV10 single points on the same structures for 1099 steps of smaller fragments without spin. Its barriers differed from our DFT code's by a mean 0.004 eV (0.6% of their mean size), and by at most 0.03."], "outcome": "The top is a saddle that was converged on DFT's forces, with a negative curvature along its mode. DFT relaxations from its two sides gave the structures before and after it. Those could stop at 0.05 eV/Å, so either may be a shelf and no true minimum.", "top_above_the_reactants_eV": {"rev-vdW-DF2": 0.91, "r²SCAN+rVV10": 0.98, "optB88-vdW": 0.93, "RPBE": 0.61, "range": "0.37 eV, 43% of their mean size (0.07 eV without RPBE)"}, "reaction_energy_eV": {"rev-vdW-DF2": -0.07, "r²SCAN+rVV10": -0.12, "optB88-vdW": -0.11, "RPBE": -0.54, "range": "0.47 eV, 224% of their mean size (0.05 eV without RPBE)", "signs": "agree"}, "rates": {"about": "By transition-state theory, at kT/h over the highest in free energy of the top and the two sides, with no tunnelling, diffusion or count of equivalent paths. Where two fragments meet, a constant is per site, and is to be multiplied by both coverages. The adsorbate's atoms vibrate harmonically on a rigid slab, with imaginary modes and those under 50 cm⁻¹ raised to that, which understates the entropy of what is loosely bound.", "°C": [200, 300, 400], "forward": {"rev-vdW-DF2_zero_point_change_to_the_top_eV": -0.03, "rev-vdW-DF2_prefactor_over_the_top_at_300_°C_per_s": "8.5e+13", "log10_rate_constant_per_s": {"rev-vdW-DF2": [4.6, 6.3, 7.5], "r²SCAN+rVV10": [3.8, 5.6, 6.9], "optB88-vdW": [4.3, 6.1, 7.3], "RPBE": [7.8, 8.9, 9.7], "range": [4.0, 3.3, 2.8], "range_without_RPBE": [0.8, 0.7, 0.6]}}, "backward": {"rev-vdW-DF2_zero_point_change_to_the_top_eV": -0.03, "rev-vdW-DF2_prefactor_over_the_top_at_300_°C_per_s": "4.4e+12", "log10_rate_constant_per_s": {"rev-vdW-DF2": [2.6, 4.4, 5.6], "r²SCAN+rVV10": [1.3, 3.3, 4.7], "optB88-vdW": [1.9, 3.8, 5.1], "RPBE": [0.8, 2.9, 4.4], "range": [1.8, 1.5, 1.2], "range_without_RPBE": [1.3, 1.1, 0.9]}}}, "in_rev-vdW-DF2": {"apart": {"SiH2N(C(CH3)(NCH3))(CH3)*": "N to 1 Si (×2); C to 1 Si; Si to 1 Ni and 1 Si", "Me-amd*": "N to 1 Si (×2)", "SiH2*": "Si to 2 Si"}, "along_the_path": {"before": {"eV_against_the_top_on_the_structures_mesh": -0.66, "parting_N11–Si16_Å": 1.85, "bonded": "N to 1 Si; Si to 1 Ni"}, "top": {"eV_against_the_top_on_the_structures_mesh": 0.0, "parting_N11–Si16_Å": 2.21, "bonded": "N to 1 Si (×2); Si to 1 Ni and 2 Si"}, "after": {"eV_against_the_top_on_the_structures_mesh": -0.27, "parting_N11–Si16_Å": 3.33, "bonded": "N to 1 Si (×2); Si to 1 Ni and 1 Si"}}, "at_the_top": {"bonds_to_the_slab_Å": {"N5–Si(s)": [1.85], "N11–Si(s)": [2.09], "Si16–Ni(s)": [2.26], "Si16–Si(s)": [2.43, 2.72]}, "own_bonds_Å": {"C1–N5": 1.47, "N5–C6": 1.33, "C6–C7": 1.5, "C6–N11": 1.37, "N11–C12": 1.47, "N11–Si16": 2.21, "Si16–H17": 1.51, "Si16–H18": 1.53}, "bader_charge_e": -0.53, "bader_charges_e": {"C1": 0.3, "N5": -1.38, "C6": 0.96, "C7": 0.02, "N11": -1.31, "C12": 0.3, "Si16": 1.56}, "work_function_eV": {"clean": 4.92, "with_it": 3.45}, "d_band_centre_of_the_bonded_atoms_when_clean_eV": -2.02, "largest_move_of_a_slab_atom_Å": 0.43, "wavenumbers_cm-1": "94i 59 79 90 111 145 154 192 216 233 258 288 306 350 364 419 422 514 567 598 655 721 807 839 944 998 1018 1082 1086 1107 1128 1141 1315 1355 1372 1401 1410 1416 1432 1438 1447 1460 1492 1795 2045 2929 2932 2946 2995 3003 3009 3014 3021 3088", "structure_Å": "C1 0.00 0.00 2.41; H2 -0.78 0.08 1.64; H3 -0.34 -0.72 3.17; H4 0.13 1.00 2.85; N5 1.24 -0.45 1.76; C6 2.36 -0.61 2.47; C7 2.40 -0.26 3.93; H8 1.40 -0.08 4.34; H9 2.87 -1.06 4.51; H10 3.00 0.65 4.08; N11 3.50 -1.10 1.87; C12 4.75 -0.93 2.63; H13 5.57 -1.35 2.04; H14 4.72 -1.47 3.59; H15 4.96 0.13 2.82; Si16 3.22 -3.25 1.43; H17 2.59 -3.53 2.77; H18 4.73 -3.38 1.61; Si(s) 1.23 -0.64 -0.08; Si(s) 3.63 -1.12 -0.21; Si(s) 3.15 -4.99 -0.26; Ni(s) 1.79 -2.91 -0.29"}}, "run_times": ["a search for a fragment's poses with the learned potential PET-MAD (108 atoms): 1,100 s on 16 vCPUs (Intel Xeon).", "a search for a step's saddles with the learned potential PET-MAD (108 atoms): 1,358 s on 16 vCPUs (Intel Xeon).", "rev-vdW-DF2 search for a saddle and its ends in our DFT code, with the learned potential PET-MAD choosing the steps (108 atoms): 1,925 s on 16 vCPUs (Intel Xeon).", "rev-vdW-DF2 relaxation of a slab in our DFT code (90 atoms): 40 s on 16 vCPUs (AMD EPYC).", "rev-vdW-DF2 single point on a slab in our DFT code, with a search for lower electronic states, 3 runs (90 to 108 atoms): 27 to 782 s each on 16 vCPUs (AMD EPYC, Intel Xeon).", "r²SCAN+rVV10 single point on a slab in our DFT code, with a search for lower electronic states, 2 runs (90 to 108 atoms): 126 to 133 s each on 16 vCPUs (AMD EPYC).", "optB88-vdW single point on a slab in our DFT code, with a search for lower electronic states, 2 runs (90 to 108 atoms): 44 to 82 s each on 16 vCPUs (AMD EPYC).", "RPBE single point on a slab in our DFT code, with a search for lower electronic states, 2 runs (90 to 108 atoms): 29 to 61 s each on 16 vCPUs (AMD EPYC).", "searches for saddles and their ends with a learned potential, and not DFT (108 atoms): 30 s on one shared H100.", "rev-vdW-DF2 force constants of an adsorbate by finite differences in our DFT code, 3 runs (108 atoms): 796 to 2,097 s each on 16 vCPUs (Intel Xeon)."]}